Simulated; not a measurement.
{"formula": "K3CeBi3S8", "space_group": "R-3m", "property": "orbital make-up of the electronic states", "method": {"name": "r²SCAN+rVV10, with Löwdin's projections of the states", "program": "our DFT code", "known_error": "In our tests on 61 crystals, our DFT code and VASP agreed within 0.05 eV on a centre and 1 point on a share nine times in ten, but another choice of orbitals often changes a share by 10 to 60% of itself, and typically moves a centre by 0.1 eV, or by 0.3 for an early metal's d and 0.7 for a metal's p."}, "notes": ["Our DFT code projects the states on free atoms' orbitals, made orthogonal by Löwdin's method, and our own script averages over energy, so counts and shares are approximate.", "A shell's centre is the mean energy of the middle 80% of its filled states, over all its element's atoms, and its marks are the means around their 10% and 90% points. Its count includes its share of the bonds, so a formally empty shell has one too.", "Energies are from the valence-band top, and states are counted down to −12 eV, or −17 for K 3p, Ce 5d, Bi 6s, Bi 6p and S 3p. A shell may have gaps between its marks, so its centre is a mean and needn't be a level. Weight in a distant band can pull a mark far out, and the centre too.", "The shares of the highest filled and the lowest empty state are means over any states that are degenerate with them. Those within 0.3 eV can differ, since a flatter band nearby can outweigh that state.", "The rest of the states lies in shells that aren't named, such as most elements' outer s, or in no orbital, as between the atoms. Most metals' empty p shells aren't projected on, so their neighbours' counts and shares take in part of that weight.", "The d shell of Ce is wide enough to take in part of the neighbours' states, so its weight in the filled states can be too high.", "These states are calculated without spin–orbit coupling, which would split Bi 6p and Ce 4f.", "The remaining notes are on the crystal's structure and ground state.", "r²SCAN leaves the 4f electron of trivalent Ce at the Fermi level, which can make an insulator a metal. A partly filled 4f shell has several states in r²SCAN, and a calculation can end in one that is up to 0.1 eV per atom above the lowest."], "caution": "The crystal's structure or ground state is in some doubt; see the notes after the results.", "values": {"filled_shells": {"K 3p": {"electrons_per_atom": 6.0, "centre_eV": -12.93, "lower_mark_eV": -13.1, "upper_mark_eV": -12.6}, "Ce 5d": {"electrons_per_atom": 2.2, "centre_eV": null, "lower_mark_eV": null, "upper_mark_eV": -0.7}, "Ce 4f": {"electrons_per_atom": 1.0, "centre_eV": -0.68, "lower_mark_eV": -1.6, "upper_mark_eV": -0.1}, "Bi 6s": {"electrons_per_atom": 2.0, "centre_eV": -9.4, "lower_mark_eV": -12.8, "upper_mark_eV": -2.1}, "Bi 6p": {"electrons_per_atom": 2.1, "centre_eV": null, "lower_mark_eV": null, "upper_mark_eV": -2.1}, "S 3p": {"electrons_per_atom": 4.8, "centre_eV": -1.57, "lower_mark_eV": -3.4, "upper_mark_eV": -0.4}}, "shares_within_0.3_eV_of_the_valence_band_top_percent": {"S 3p": 77, "Bi 6s": 13, "Ce 4f": 5, "Ce 5d": 3, "the rest": 2}, "shares_within_0.3_eV_of_the_conduction_band_bottom_percent": {"Ce 4f": 97, "S 3p": 2, "Bi 6p": 1}, "shares_of_the_highest_filled_state_percent": {"S 3p": 78, "Bi 6s": 13, "Ce 4f": 7, "the rest": 2}, "shares_of_the_lowest_empty_state_percent": {"Ce 4f": 98, "Bi 6p": 1, "the rest": 1}}, "structure": {"cell": {"a": 8.154, "c": 22.242}, "sites": [["K", "9d", 0.5, 0, 0.5], ["Ce", "3a", 0, 0, 0], ["Bi", "9e", 0.5, 0, 0], ["S", "6c", 0, 0, 0.2622], ["S", "18h", 0.1618, 0.8382, 0.0679]], "relaxed_in": "r²SCAN+rVV10", "starting_structure": "a calculated one from the Alexandria database"}, "ground_state": {"method": "r²SCAN+rVV10", "program": "our DFT code", "energy_above_hull_meV_per_atom": 25, "magnetic_order": "none"}, "notes_on_the_results": {"notes": ["Part of Ce 5d lies far down, among the s bands, which pull its lower mark down to −11.7 eV, and can pull its centre too, which comes out at −3.38 eV, so neither is given as a value.", "Part of Bi 6p lies far down, among the s bands, which pull its lower mark down to −11.4 eV, and can pull its centre too, which comes out at −3.84 eV, so neither is given as a value.", "The highest energy at which K 3p holds most of the states is −12.61 eV, with no empty range between that and the next filled states.", "The remaining notes are on the crystal's structure and ground state.", "Spin–orbit coupling narrows the gap in r²SCAN+rVV10 little, if at all. In our tests on such compounds of Pb, Bi or Po, that gap was typically 20 to 30% narrower than HSE06's, which may itself be too wide.", "Its Ce comes out tetravalent, with no moment, which is doubtful in a compound without N, O, F or Cl: in our tests Ce was trivalent in all 30 such compounds that had a gap and a measured structure, though most of their formulas ask for that. So the real crystal, if it exists, may have moments on Ce, and then a narrower gap or none, whatever the method's usual error."]}, "run_times": {"this_property": ["Our DFT code, r²SCAN+rVV10 single point with density of states (15 atoms, 4×4×4 k-mesh, 9×9×9 k-mesh for the density of states): 34 s on 16 vCPUs (AMD EPYC)."]}}